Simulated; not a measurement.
{"formula": "Sc4SeS2", "space_group": "R-3m", "property": "surface energy and work function", "of": {"face": "(0 0 0 1)", "termination": "half a plane of Se, with Sc at 1.76 Å beneath it as cut"}, "method": {"name": "r²SCAN on a slab", "program": "dft", "known_error": "In our r²SCAN tests, work functions were 0.2 eV too low on average and up to 0.7 (37 faces of 16 crystals), and five elements' mean surface energies within 21% of measurement; compounds' are untested."}, "notes": ["The surface stress is rough: in our test on one face of a metal, it went from 0.8 to 1.9 N/m with the mesh and the thickness.", "The cut leaves half of one plane on each side, and a face that ends in a whole plane can have very different values.", "The cut breaks 25.8 Sc–Se (2.75 Å) bonds per nm², for the two new faces together.", "The slab is bare and stoichiometric. A learned potential (PET-OMat) chose its cut and starting positions, from which r²SCAN relaxed it. A reconstruction may have been missed, and no other thickness was tried."], "values": {"surface_energy_J_per_m2": 1.16, "work_function_eV": 4.75, "tensile_surface_stress_averaged_over_directions_N_per_m": 1.6, "outer_atoms_move_out_from_slab_middle_A": {"Se": -0.03}}, "structure": {"cell": {"a": 3.664, "c": 35.756}, "sites": [["Sc", "6c", 0, 0, 0.1302], ["Sc", "6c", 0, 0, 0.2841], ["Se", "3a", 0, 0, 0], ["S", "6c", 0, 0, 0.4223]], "relaxed_in": "r²SCAN", "starting_structure": "a calculated one from the Alexandria database", "slab": {"atoms": 14, "thickness_A": 11.9, "surface_cell": {"a": 3.66, "b": 6.35, "gamma": 90.0}}}, "ground_state": {"method": "r²SCAN", "program": "dft", "energy_above_hull_meV_per_atom": 33, "magnetic_order": "none"}, "notes_on_the_results": {"notes": ["Another cut of this face gives 1.33 J/m²."]}, "run_times": {"this_property": ["The learned potential PET-OMat, first guess at the structure, which DFT may not use (7 atoms): 9 s on 4 vCPUs (Intel Xeon).", "The learned potential PET-OMat, screening and relaxations of candidate slabs, 3 runs (at most 112 atoms): from 30 s (1 face) to 2.3 min (15 faces) on 16 vCPUs, summing to 3.6 min.", "r²SCAN relaxation in a fixed cell, 2 runs (cell with vacuum): 5 s (7 atoms, 100 k-points, 4 steps) and 28 s (28 atoms, 30 k-points, 5 steps) on 16 vCPUs (AMD EPYC).", "r²SCAN single point, 2 runs: 53 s (28 atoms, 60 k-points, cell with vacuum) and 64 s (7 atoms, 1,500 k-points) on 16 vCPUs (Intel Xeon).", "r²SCAN single point, 3 runs (7 atoms): from 11 s (225 k-points, cell with vacuum) to 77 s (1,575 k-points) on 4 vCPUs (AMD EPYC), summing to 2.1 min.", "r²SCAN single point, 3 runs: from 13 s (14 atoms, 135 k-points, cell with vacuum) to 94 s (28 atoms, 75 k-points, cell with vacuum) on 16 vCPUs (AMD EPYC), summing to 2.5 min.", "r²SCAN relaxation in a fixed cell, 2 runs (cell with vacuum): 22 s (14 atoms, 60 k-points, 4 steps) and 84 s (28 atoms, 30 k-points, 5 steps) on 16 vCPUs (AMD EPYC).", "Together these used 2.9 vCPU-hours.", "These runs were for 4 cuts of its faces together."]}}